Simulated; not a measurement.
{"formula": "Sc3TiSn2C2", "space_group": "P3m1", "property": "plasma frequency and Fermi velocity", "method": {"name": "r²SCAN", "program": "The DFT code and BoltzTraP2 26.3.1", "known_error": "In our tests on 28 metals, its plasma frequencies missed the measured ones by 13% in the median and were mostly too high, most of all in the magnets Fe and FeSn, at 1.7 and 2.6 times the measured."}, "notes": ["BoltzTraP2 interpolated the bands from 423 irreducible k-points. The sums over the Fermi surface are at 300 K, without spin–orbit coupling. The plasma frequency is Drude's, unscreened. All electrons are taken to have one mean free path λ, which isn't calculated. Correlations that make electrons heavier are left out.", "The remaining notes are on the crystal's structure and ground state.", "r²SCAN puts grey tin, the reference for Sn, about 0.1 eV per atom too far below white tin, the metal (against the real difference in Mehl et al., arXiv:2010.07168). So a metal's formation energy can be about 0.1 eV too high for each Sn atom, as our fit to measured intermetallics also finds, with a wide scatter. That changes its energy above the hull only where elemental Sn is a competing phase."], "values": {"plasma_frequency_eV": 4.13, "rms_fermi_velocity_1e5_m_per_s": 5.17, "resistivity_times_mean_free_path_1e-16_ohm_m2": 18.4, "lowest_plasma_frequency_eV": 1.15, "highest_plasma_frequency_eV": 5.0, "resistivity_times_mean_free_path_along_best_axis_1e-16_ohm_m2": 12.7, "resistivity_times_mean_free_path_along_worst_axis_1e-16_ohm_m2": 202}, "structure": {"cell": {"a": 3.314, "c": 14.52}, "sites": [["Sc", "1a", 0, 0, 0], ["Sc", "1a", 0, 0, 0.3418], ["Sc", "1b", "1/3", "2/3", 0.5097], ["Ti", "1b", "1/3", "2/3", 0.8406], ["Sn", "1a", 0, 0, 0.6828], ["Sn", "1b", "1/3", "2/3", 0.1699], ["C", "1c", "2/3", "1/3", 0.4262], ["C", "1c", "2/3", "1/3", 0.9119]], "relaxed_in": "r²SCAN", "starting_structure": "a calculated one from the Open Quantum Materials Database"}, "ground_state": {"method": "r²SCAN", "program": "dft", "energy_above_hull_meV_per_atom": 36, "magnetic_order": "none"}, "notes_on_the_results": {"notes": ["The plasma frequency is 5.00 eV in the ab plane and 1.15 along c, with a root mean square of 4.13. On their own k-mesh, these sums have 0.42 states per eV and atom at the Fermi level.", "The resistivity times λ is 12.7 × 10⁻¹⁶ Ω m² in the ab plane and 202 along c, with a harmonic mean of 18.4."]}, "run_times": {"this_property": ["r²SCAN single point with band energies (8 atoms, 432 k-points, bands at 88 k-points): 22 s on 4 vCPUs (AMD EPYC).", "r²SCAN single point with band energies, 4 runs (8 atoms, 432 k-points): from 12 s (bands at 182 k-points) to 15 s (bands at 320 k-points) on 16 vCPUs (AMD EPYC), summing to 54 s.", "BoltzTraP2, band interpolation and Boltzmann transport, 3 runs (8 atoms, 5 bands): from 6 s (88 irreducible k-points) to 9 s (182 irreducible k-points) on 4 vCPUs (AMD EPYC), summing to 23 s.", "Together these used 17 vCPU-minutes."]}}